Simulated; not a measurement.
{"material": "amorphous Ge₅₀Sb₁₃Si₇S₃₀", "nominal_atomic_percent": {"Ge": 50.0, "S": 30.0, "Sb": 13.0, "Si": 7.0}, "how_its_cells_were_made": "A learned potential (a NEP) cooled 6 melts of about 100 atoms (starting temperature 1200 K) at 0.7 K/ps, under 0.3 GPa, and another, PET-MAD, annealed them. VASP, in r²SCAN+rVV10 without spin, then relaxed each glass's atoms and volume at 0 K. The melts were cooled under a load, which was chosen to bring six trial glasses near their measured densities. So fast a quench leaves more disorder than a real glass has, and the composition may really crystallise or unmix.", "cell": "Number 3 of 6. One cell's values scatter about the glass's.", "atoms_in_the_cell": {"Ge": 49, "S": 30, "Sb": 12, "Si": 7}, "structure": {"method": "A learned potential's quench, last relaxed in r²SCAN+rVV10 by our DFT code.", "cubic_cell_side_angstrom": 13.435, "positions_angstrom": {"Ge": [[7.82, 5.24, 1.07], [6.82, 1.37, 8.97], [1.14, 10.88, 8.69], [10.3, 5.17, 4.42], [5.23, 12.8, 9.25], [2.27, 7.21, 8.91], [7.19, 7.25, 13.16], [1.16, 9.16, 1.44], [3.4, 6.68, 11.26], [10.39, 9.84, 8.41], [5.73, 1.99, 2.9], [7.93, 3.22, 13.03], [6.42, 9.78, 6.55], [2.99, 11.4, 12.4], [9.49, 9.09, 4.74], [3.54, 13.4, 11.09], [10.01, 12.8, 13.39], [2.66, 9.44, 5.27], [8.65, 8.64, 7.03], [1.17, 10.25, 11.17], [9.77, 6.22, 2.21], [4.98, 8.67, 4.76], [5.85, 9.16, 10.38], [6.95, 11.87, 5.32], [10.74, 8.04, 0.75], [6.23, 9.0, 2.73], [5.78, 4.58, 2.31], [4.62, 13.07, 2.19], [2.77, 9.39, 7.77], [11.02, 9.83, 10.91], [13.23, 1.46, 4.45], [8.67, 9.21, 0.25], [12.76, 11.28, 5.15], [7.34, 5.85, 5.1], [10.55, 6.36, 6.67], [8.92, 11.38, 3.96], [12.34, 11.07, 7.56], [6.3, 12.19, 0.54], [11.82, 12.1, 1.51], [5.17, 10.3, 12.58], [8.12, 7.56, 3.45], [7.3, 0.5, 6.62], [7.74, 10.73, 1.91], [7.74, 6.49, 10.78], [12.41, 3.92, 4.34], [0.28, 13.38, 0.42], [4.96, 10.37, 8.46], [12.2, 9.67, 1.84], [7.92, 0.71, 0.42]], "S": [[5.47, 6.91, 9.99], [8.43, 3.94, 4.46], [13.13, 3.44, 12.69], [0.33, 5.28, 5.57], [11.27, 0.66, 11.96], [10.83, 2.55, 1.46], [8.84, 11.54, 8.17], [7.81, 1.1, 2.66], [13.43, 7.14, 8.47], [4.45, 3.2, 8.36], [3.0, 4.4, 11.12], [0.66, 1.61, 2.23], [4.06, 1.43, 12.82], [11.89, 13.11, 8.57], [9.74, 3.82, 11.76], [4.05, 4.51, 0.82], [4.97, 12.05, 4.19], [8.9, 1.06, 9.83], [9.48, 1.07, 6.4], [11.26, 4.39, 7.8], [8.03, 8.78, 10.08], [2.7, 2.87, 5.63], [6.35, 3.72, 11.45], [3.95, 13.35, 7.31], [13.26, 4.93, 2.41], [1.01, 3.78, 8.63], [1.72, 0.98, 10.3], [12.65, 11.23, 11.67], [6.03, 2.08, 5.38], [3.18, 6.14, 7.09]], "Sb": [[8.81, 11.03, 11.75], [0.91, 7.82, 12.43], [1.43, 7.66, 3.72], [4.74, 5.83, 4.46], [11.59, 7.33, 11.77], [1.86, 11.92, 4.7], [8.03, 6.14, 7.59], [2.16, 11.77, 1.58], [4.83, 8.11, 0.65], [11.13, 12.98, 3.89], [12.15, 8.82, 4.39], [1.43, 0.08, 8.05]], "Si": [[4.31, 1.97, 6.66], [2.73, 4.11, 7.44], [4.44, 3.52, 12.4], [12.88, 3.19, 1.34], [13.17, 5.17, 7.62], [9.81, 0.0, 8.24], [11.14, 2.6, 12.76]]}}, "density": {"method": "The volume that VASP's r²SCAN+rVV10 gave after the learned potential's quench.", "known_error": "It was about 4% under the measured density in 32 chalcogenide glasses and films.", "g_per_cm3": 4.23}, "thermal_conductivity": {"method": "Calculated by the harmonic theory of Allen and Feldman, in r²SCAN+rVV10 without spin, by our plane-wave PAW DFT code. That relaxed the cell's atoms again at its volume, to 0.003 eV/Å, and found its force constants by perturbation theory, at 300 eV and Γ. They were interpolated to 4×4×4 wavevectors. The long-ranged forces of the Born charges are left out in this cell, and the levels there are smeared by 0.05 eV. A mode's diffusivity sums its couplings to the others by the heat flux, and we gave that sum's delta function a Gaussian's standard deviation of 0.59 meV, which is four spacings of the lower half of the modes. The modes have Bose–Einstein statistics, and the structure is frozen at every temperature. Anharmonicity, the long free paths of sound waves, any electrons' heat and a film's interfaces are left out.", "known_error": "It usually reads low, and it failed its check on changes. For about 35 chalcogenide glasses and films at room temperature, it gave a median of about 0.75 of the measured value, and 0.6 to 1.15 for eight in ten. Most bulk selenides read about 0.7, as did Ge₂Sb₂Te₅, the best-measured film, while one laboratory's films and two Te-rich glasses mostly read high. It followed the changes among bulk Ge–Ga–Se glasses, but among like tellurides it did worse than assuming none. Other temperatures are unchecked, and many such glasses soften or crystallise below 600 K.", "at_300_k_w_per_m_k": 0.216, "along_x_y_and_z_at_300_k_w_per_m_k": [0.228, 0.213, 0.208], "by_temperature_w_per_m_k": {"100 K": 0.184, "150 K": 0.202, "200 K": 0.21, "250 K": 0.214, "300 K": 0.216, "400 K": 0.219, "500 K": 0.22, "600 K": 0.22}, "notes_on_the_results": {"cautions": ["Its response to a field was very uneven, or off by over 10% by the program's estimate, so it was run again without the field."]}}, "run_times": ["r²SCAN+rVV10 relaxation, perturbation theory with a field and Allen–Feldman sums in our DFT code (98 atoms): 612 s on 16 vCPUs (AMD EPYC).", "r²SCAN+rVV10 relaxation, perturbation theory and Allen–Feldman sums in our DFT code (98 atoms): 632 s on 16 vCPUs (AMD EPYC)."]}